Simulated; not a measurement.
{"formula": "Au2HfAl", "space_group": "P6_3/mmc", "property": "plasma frequency and Fermi velocity", "method": {"name": "r²SCAN", "program": "The DFT code and BoltzTraP2 26.3.1", "known_error": "In our tests on 28 metals, its plasma frequencies missed the measured ones by 13% in the median and were mostly too high, most of all in the magnets Fe and FeSn, at 1.7 and 2.6 times the measured."}, "notes": ["BoltzTraP2 interpolated the bands from 135 irreducible k-points. The sums over the Fermi surface are at 300 K, without spin–orbit coupling. The plasma frequency is Drude's, unscreened. All electrons are taken to have one mean free path λ, which isn't calculated. Correlations that make electrons heavier are left out."], "structure": {"cell": {"a": 4.414, "c": 8.628}, "sites": [["Au", "4f", "1/3", "2/3", 0.5893], ["Hf", "2c", "1/3", "2/3", 0.25], ["Al", "2a", 0, 0, 0]], "relaxed_in": "r²SCAN", "starting_structure": "a calculated one from the Alexandria database"}, "values": {"plasma_frequency_eV": 3.76, "rms_fermi_velocity_1e5_m_per_s": 4.77, "resistivity_times_mean_free_path_1e-16_ohm_m2": 17.4, "lowest_plasma_frequency_eV": 3.43, "highest_plasma_frequency_eV": 3.92, "resistivity_times_mean_free_path_along_best_axis_1e-16_ohm_m2": 16.9, "resistivity_times_mean_free_path_along_worst_axis_1e-16_ohm_m2": 17.8}, "ground_state": {"method": "r²SCAN", "program": "dft", "energy_above_hull_meV_per_atom": 54, "magnetic_order": "none"}, "notes_on_the_results": {"notes": ["The plasma frequency is 3.92 eV in the ab plane and 3.43 along c, with a root mean square of 3.76. On their own k-mesh, these sums have 0.43 states per eV and atom at the Fermi level.", "The resistivity times λ is 17.8 × 10⁻¹⁶ Ω m² in the ab plane and 16.9 along c, with a harmonic mean of 17.4."]}, "run_times": {"this_property": ["r²SCAN single point with band energies, 2 runs (8 atoms, 405 k-points): 22 s (bands at 64 k-points) and 29 s (bands at 135 k-points) on 4 vCPUs (Intel Xeon).", "r²SCAN single point with band energies (8 atoms, 405 k-points, bands at 320 k-points): 16 s on 16 vCPUs (AMD EPYC).", "BoltzTraP2, band interpolation and Boltzmann transport, 2 runs (8 atoms, 6 bands): 4 s (64 irreducible k-points) and 4 s (135 irreducible k-points) on 4 vCPUs (AMD EPYC).", "Together these used 8.2 vCPU-minutes."]}}